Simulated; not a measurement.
{"material": "amorphous B₀.₉Al₀.₁O₁.₅ on GaN", "family": "amorphous insulators on GaN and silicon carbide", "design": {"channel": "GaN", "host": "B", "guest": "Al", "share": 0.1, "nitrogen": 0}, "what": "one cell of amorphous B₀.₉Al₀.₁O₁.₅", "formula": "Al5B47O78", "method": "Quenched from the melt with the learned potential PET-MAD, which also gave the vibrations, and relaxed with its cell in r²SCAN (our DFT code). The gap with vibrations is from one snapshot, so its difference from the gap at rest is noisy. A gap is at Γ. It passes over one filled level for every 20 anions, and up to as many empty ones that are spread over fewer than ten atoms. The optical permittivity is from r²SCAN in VASP.", "check_against_measurements": {"summary": "Barriers for holes were compared with 18 photoemission values from three groups, mostly of simple oxides on GaN. A change of insulator within one group's values was 0.63 eV off, against 1.03 eV for predicting no change, but among the metal oxides alone it was hardly better than predicting no change. Barriers for electrons failed the same check (1.6 eV off, no better than no change), and oxynitrides, the interface's own dipole and the other properties are unchecked.", "properties": {"barrier for holes": {"bar": "missed, with an error in a change of 0.63 eV, where 0.5 was allowed and predicting no change gives 1.03", "least_change_taken_as_resolved": "0.65 eV"}}, "failed": {"barrier for electrons": "an error in a change of 1.63 eV, against a bar of 0.50 and 1.60 for predicting no change"}}, "known_limit": "Against 12 measured cases on GaN and SiC, ten of this method's conduction edges were within about 0.8 eV, as often high as low. MgO's was about 3 eV too low, and that of an oxide of Al and Ti 1.5 eV too high. So a change in the barrier for electrons between insulators was no better than predicting none.", "caveats": ["By our own rule, a cell is partly crystallised if its cations' strongest Bragg peak is over half a perfect crystal's. Glassy ones have 0.15 to 0.4 of it, and some lie between.", "The hybrid's gaps of these glasses can miss those of real films by about 2 eV either way. Silica's is 9.9 eV against a measured 8.9 (Afanas'ev and Stesmans, 2000), and MgO's barriers on GaN are 2.3 eV for holes and 0.1 for electrons, against a measured 1.2 and 2.8 (Supardan and colleagues, 2019)."], "quench_ps": 13.8, "partly_crystallised": false, "density_g_cm3": 1.647, "optical_permittivity_zz": 2.012, "gap_ev": {"r2scan": 6.184, "hse06": 7.277, "dielectric_dependent_pbe0": 10.543, "dielectric_dependent_pbe0_with_vibrations": 10.025}, "cations": {"Al": {"anions_around": 4.0, "median_bond_angstrom": 1.721}, "B": {"anions_around": 3.0, "median_bond_angstrom": 1.365}}, "largest_force_left_ev_angstrom": 0.054, "structure_from_learned_potential": {"lattice_angstrom": [[12.295, 0.0, 0.0], [0.0, 12.295, 0.0], [0.0, 0.0, 12.295]], "sites_fractional": [["B", 0.3165, 0.0235, 0.3428], ["O", 0.1171, 0.9633, 0.6486], ["O", 0.3458, 0.4298, 0.8036], ["B", 0.177, 0.9207, 0.7294], ["B", 0.5031, 0.9517, 0.3822], ["B", 0.436, 0.424, 0.0984], ["O", 0.8603, 0.9273, 0.425], ["O", 0.1614, 0.4042, 0.2856], ["B", 0.9715, 0.7692, 0.2444], ["O", 0.8337, 0.7966, 0.6478], ["O", 0.6409, 0.1308, 0.3839], ["B", 0.4419, 0.4896, 0.8103], ["O", 0.7923, 0.5656, 0.9584], ["O", 0.3974, 0.6915, 0.9633], ["B", 0.1289, 0.064, 0.3594], ["O", 0.5253, 0.8957, 0.2889], ["O", 0.0493, 0.6291, 0.4984], ["O", 0.8605, 0.0625, 0.0808], ["B", 0.2635, 0.4352, 0.7307], ["O", 0.5241, 0.447, 0.3489], ["O", 0.0523, 0.7677, 0.9591], ["O", 0.8855, 0.8378, 0.2572], ["B", 0.4374, 0.6253, 0.0436], ["O", 0.2338, 0.2047, 0.1264], ["O", 0.765, 0.3236, 0.6391], ["B", 0.8194, 0.8888, 0.3278], ["O", 0.5101, 0.0542, 0.7128], ["B", 0.0506, 0.8044, 0.8541], ["O", 0.9691, 0.4806, 0.5997], ["O", 0.4945, 0.6767, 0.1253], ["B", 0.5215, 0.9933, 0.8061], ["O", 0.5792, 0.9679, 0.4631], ["B", 0.8466, 0.965, 0.0289], ["B", 0.3084, 0.2529, 0.0585], ["B", 0.3606, 0.8684, 0.7843], ["B", 0.0785, 0.3884, 0.2096], ["O", 0.5273, 0.4153, 0.1596], ["B", 0.5505, 0.3844, 0.2637], ["B", 0.6522, 0.0487, 0.4584], ["O", 0.3256, 0.0926, 0.2554], ["B", 0.8328, 0.9912, 0.51], ["B", 0.9987, 0.2104, 0.7242], ["B", 0.7748, 0.5568, 0.2297], ["O", 0.0321, 0.2643, 0.8156], ["B", 0.2844, 0.4257, 0.5437], ["O", 0.7554, 0.9463, 0.9667], ["O", 0.9247, 0.888, 0.0349], ["O", 0.8893, 0.9382, 0.7648], ["Al", 0.8678, 0.3598, 0.149], ["O", 0.0144, 0.7083, 0.3281], ["O", 0.1108, 0.403, 0.9223], ["O", 0.3639, 0.3401, 0.0949], ["O", 0.6016, 0.0179, 0.8765], ["B", 0.393, 0.6829, 0.8532], ["O", 0.1369, 0.1359, 0.2744], ["B", 0.5534, 0.3278, 0.8337], ["B", 0.7261, 0.3253, 0.7467], ["B", 0.6835, 0.0302, 0.9485], ["B", 0.03, 0.5262, 0.5153], ["B", 0.4287, 0.3067, 0.58], ["Al", 0.582, 0.437, 0.4757], ["Al", 0.0519, 0.9537, 0.5251], ["O", 0.95, 0.4999, 0.7916], ["O", 0.3152, 0.2093, 0.9561], ["O", 0.2532, 0.4617, 0.4425], ["B", 0.7444, 0.6023, 0.4404], ["O", 0.0532, 0.8191, 0.4852], ["O", 0.0162, 0.7548, 0.1444], ["O", 0.4126, 0.5171, 0.0407], ["O", 0.7831, 0.6282, 0.1445], ["O", 0.7623, 0.6046, 0.3314], ["B", 0.7872, 0.1476, 0.0648], ["O", 0.022, 0.2435, 0.6223], ["O", 0.7812, 0.4489, 0.2144], ["O", 0.3202, 0.32, 0.5536], ["O", 0.7842, 0.368, 0.8269], ["B", 0.914, 0.0234, 0.7009], ["Al", 0.9741, 0.3397, 0.5379], ["B", 0.7632, 0.3098, 0.5294], ["O", 0.4393, 0.5985, 0.7988], ["O", 0.169, 0.3793, 0.7428], ["O", 0.6276, 0.2773, 0.7693], ["O", 0.2165, 0.9955, 0.3815], ["B", 0.6376, 0.2395, 0.3738], ["O", 0.7416, 0.0488, 0.5267], ["O", 0.8413, 0.6072, 0.6719], ["B", 0.1634, 0.4319, 0.3885], ["O", 0.8036, 0.2449, 0.1083], ["B", 0.0372, 0.7256, 0.435], ["O", 0.7142, 0.9116, 0.3036], ["O", 0.6382, 0.8055, 0.1614], ["B", 0.6261, 0.8681, 0.25], ["O", 0.6642, 0.3068, 0.4664], ["O", 0.9808, 0.3514, 0.2346], ["O", 0.6964, 0.1274, 0.0009], ["B", 0.745, 0.6223, 0.0377], ["O", 0.3408, 0.7599, 0.7929], ["B", 0.8963, 0.8303, 0.7334], ["O", 0.1319, 0.8691, 0.819], ["O", 0.9352, 0.1203, 0.7451], ["B", 0.451, 0.146, 0.6986], ["O", 0.5386, 0.4382, 0.8237], ["O", 0.9372, 0.406, 0.0154], ["B", 0.9187, 0.534, 0.6957], ["O", 0.8553, 0.3102, 0.4715], ["O", 0.4559, 0.907, 0.8271], ["O", 0.6795, 0.5343, 0.4969], ["O", 0.3769, 0.1796, 0.7771], ["O", 0.4945, 0.395, 0.5761], ["O", 0.288, 0.9335, 0.7313], ["O", 0.1102, 0.4179, 0.107], ["O", 0.4895, 0.2713, 0.9046], ["O", 0.6009, 0.2838, 0.2813], ["B", 0.2329, 0.145, 0.2175], ["B", 0.103, 0.3494, 0.8264], ["O", 0.9177, 0.0022, 0.5858], ["B", 0.9948, 0.8044, 0.0465], ["B", 0.3939, 0.221, 0.8789], ["O", 0.4022, 0.9882, 0.4008], ["Al", 0.8607, 0.4618, 0.8978], ["O", 0.4648, 0.2041, 0.6048], ["O", 0.2729, 0.4904, 0.632], ["O", 0.0452, 0.0561, 0.427], ["B", 0.8232, 0.6941, 0.6046], ["O", 0.7974, 0.6856, 0.4979], ["O", 0.6517, 0.6809, 0.0169], ["B", 0.5931, 0.7231, 0.1021], ["O", 0.0629, 0.4326, 0.4542], ["B", 0.0514, 0.4074, 0.0149], ["O", 0.9692, 0.7663, 0.7849]]}, "structure_after_r2scan": {"lattice_angstrom": [[13.552, 0.083, -0.32], [0.083, 12.245, -0.111], [-0.32, -0.111, 11.497]], "sites_fractional": [["B", 0.356, 0.0264, 0.3781], ["O", 0.121, 0.9657, 0.6507], ["O", 0.3468, 0.444, 0.832], ["B", 0.182, 0.9239, 0.7346], ["B", 0.5301, 0.9624, 0.3996], ["B", 0.4484, 0.4444, 0.0934], ["O", 0.884, 0.9582, 0.3851], ["O", 0.1337, 0.3646, 0.3234], ["B", 0.9348, 0.7589, 0.2286], ["O", 0.8428, 0.8056, 0.6366], ["O", 0.6783, 0.1383, 0.3712], ["B", 0.4348, 0.4995, 0.8209], ["O", 0.8066, 0.5483, 0.9995], ["O", 0.4271, 0.7204, 0.968], ["B", 0.1815, 0.0609, 0.3692], ["O", 0.5503, 0.907, 0.2978], ["O", 1.0, 0.64, 0.5126], ["O", 0.8418, 0.0098, 0.0512], ["B", 0.2702, 0.4487, 0.7508], ["O", 0.5331, 0.4446, 0.3403], ["O", 0.0432, 0.7974, 0.9584], ["O", 0.8556, 0.8284, 0.2344], ["B", 0.4624, 0.648, 0.05], ["O", 0.2914, 0.2179, 0.1506], ["O", 0.7595, 0.3262, 0.6567], ["B", 0.8207, 0.9041, 0.3075], ["O", 0.4739, 0.0755, 0.6868], ["B", 0.0594, 0.8183, 0.8454], ["O", 0.9273, 0.4845, 0.5966], ["O", 0.5278, 0.6868, 0.1346], ["B", 0.5047, 0.013, 0.7798], ["O", 0.6039, 0.9993, 0.4756], ["B", 0.8137, 0.9218, 0.9821], ["B", 0.3354, 0.2728, 0.0675], ["B", 0.3588, 0.8865, 0.7835], ["B", 0.0677, 0.3262, 0.2345], ["O", 0.5402, 0.4153, 0.1376], ["B", 0.5623, 0.3846, 0.2498], ["B", 0.6855, 0.0544, 0.4494], ["O", 0.3675, 0.0998, 0.2903], ["B", 0.8611, 0.008, 0.4865], ["B", 0.0187, 0.2239, 0.7143], ["B", 0.7798, 0.5063, 0.26], ["O", 0.0673, 0.2663, 0.8104], ["B", 0.2589, 0.4461, 0.5417], ["O", 0.7286, 0.9258, 0.9116], ["O", 0.8715, 0.8301, 0.9789], ["O", 0.9065, 0.9547, 0.7503], ["Al", 0.879, 0.3096, 0.156], ["O", 0.9719, 0.7026, 0.3232], ["O", 0.0945, 0.413, 0.9389], ["O", 0.3733, 0.3727, 0.0929], ["O", 0.5946, 0.0325, 0.8314], ["B", 0.4032, 0.701, 0.8526], ["O", 0.1932, 0.134, 0.2813], ["B", 0.5442, 0.3359, 0.8288], ["B", 0.7149, 0.3271, 0.765], ["B", 0.6738, 0.0216, 0.9065], ["B", 0.9808, 0.5358, 0.513], ["B", 0.4001, 0.3227, 0.5432], ["Al", 0.5714, 0.4328, 0.4845], ["Al", 0.0643, 0.9535, 0.5147], ["O", 0.9209, 0.4782, 0.8015], ["O", 0.3304, 0.2278, 0.957], ["O", 0.1736, 0.4848, 0.485], ["B", 0.7299, 0.5742, 0.4703], ["O", 0.043, 0.8201, 0.474], ["O", 0.9755, 0.7397, 0.1252], ["O", 0.4271, 0.5443, 0.0455], ["O", 0.7539, 0.5943, 0.1922], ["O", 0.7714, 0.5196, 0.3794], ["B", 0.7889, 0.1084, 0.0445], ["O", 0.0192, 0.2683, 0.6074], ["O", 0.8091, 0.4102, 0.2166], ["O", 0.3084, 0.3592, 0.4986], ["O", 0.7668, 0.3551, 0.8617], ["B", 0.9387, 0.0377, 0.6882], ["Al", 0.9411, 0.3451, 0.5239], ["B", 0.7493, 0.3081, 0.5405], ["O", 0.4324, 0.6075, 0.7988], ["O", 0.1806, 0.4033, 0.7644], ["O", 0.6189, 0.2949, 0.7658], ["O", 0.2643, 0.0055, 0.4158], ["B", 0.6507, 0.2434, 0.3669], ["O", 0.7724, 0.0435, 0.5183], ["O", 0.8394, 0.6238, 0.6993], ["B", 0.1118, 0.4304, 0.4104], ["O", 0.8205, 0.1965, 0.1035], ["B", 0.0063, 0.727, 0.434], ["O", 0.7226, 0.9303, 0.3122], ["O", 0.655, 0.8193, 0.1619], ["B", 0.6402, 0.8833, 0.2558], ["O", 0.6558, 0.3065, 0.4755], ["O", 0.9794, 0.288, 0.256], ["O", 0.7029, 0.1103, 0.9739], ["B", 0.7474, 0.6014, 0.0705], ["O", 0.3503, 0.7761, 0.789], ["B", 0.9118, 0.8449, 0.717], ["O", 0.1471, 0.8627, 0.8231], ["O", 0.9636, 0.1331, 0.7375], ["B", 0.4161, 0.1648, 0.67], ["O", 0.5235, 0.4459, 0.8242], ["O", 0.94, 0.3718, 0.027], ["B", 0.8936, 0.5316, 0.7075], ["O", 0.829, 0.2966, 0.4763], ["O", 0.4486, 0.9306, 0.8174], ["O", 0.6549, 0.533, 0.5271], ["O", 0.3616, 0.2106, 0.7574], ["O", 0.4753, 0.392, 0.563], ["O", 0.2813, 0.9478, 0.7406], ["O", 0.0988, 0.3461, 0.125], ["O", 0.4883, 0.2695, 0.8919], ["O", 0.6159, 0.2876, 0.267], ["B", 0.285, 0.1514, 0.2404], ["B", 0.1157, 0.3617, 0.8373], ["O", 0.944, 0.018, 0.5641], ["B", 0.9607, 0.7911, 0.0204], ["B", 0.3926, 0.2385, 0.8692], ["O", 0.435, 0.9738, 0.4284], ["Al", 0.8547, 0.4426, 0.9217], ["O", 0.4104, 0.2124, 0.5632], ["O", 0.2861, 0.4944, 0.6457], ["O", 0.093, 0.0422, 0.409], ["B", 0.8177, 0.6988, 0.6138], ["O", 0.7741, 0.6716, 0.5092], ["O", 0.6741, 0.6723, 0.0305], ["B", 0.6179, 0.7262, 0.1097], ["O", 0.0087, 0.448, 0.4377], ["B", 0.0434, 0.3747, 0.0288], ["O", 0.9897, 0.7856, 0.7592]]}, "run_times": ["r²SCAN and HSE06 on the channel's crystal in our DFT code (4 atoms): 11 s on 16 vCPUs (Intel Xeon).", "melt, quench and vibrations of the glass with PET-MAD, 6 runs (130 atoms): 1,109 to 1,446 s each on 4 vCPUs (Intel Xeon).", "r²SCAN relaxation of the glass in our DFT code, 6 runs (130 atoms): 233 to 2,054 s each on 16 vCPUs (AMD EPYC, Intel Xeon).", "levels of the glass in our DFT code, once with HSE06 and twice with dielectric-dependent PBE0, 6 runs (130 atoms): 219 to 491 s each on 16 vCPUs (AMD EPYC, Intel Xeon).", "melt and quench of the insulator on the channel with PET-MAD, 10 runs (312 atoms): 890 to 2,368 s each on 16 vCPUs (AMD EPYC, Intel Xeon).", "r²SCAN relaxation of the stack in our DFT code, 10 runs (402 atoms): 534 to 1,299 s each on 16 vCPUs (AMD EPYC, Intel Xeon)."]}